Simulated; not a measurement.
{"formula": "Ti2NbMo", "space_group": "Cmcm", "property": "electric field gradients and quadrupole couplings", "method": {"name": "r²SCAN", "program": "dft", "known_error": "In our tests on 74 crystals, 83 quadrupole couplings of various elements lay typically 10% from the measured ones, and within 25% four times in five, though small ones can be far off."}, "notes": ["The gradients are for atoms at rest. Vzz is the tensor's principal value of largest size. A coupling is the size of eQVzz/h, for the isotope's tabulated quadrupole moment Q (Stone, IAEA, INDC(NDS)-0833, 2021)."], "caution": "Some of these results are doubtful; see the notes after them.", "structure": {"cell": {"a": 8.969, "b": 9.398, "c": 3.177}, "sites": [["Ti", "8g", 0.2338, 0.1268, 0.25], ["Nb", "4c", 0, 0.373, 0.25], ["Mo", "4c", 0, 0.8772, 0.25]], "relaxed_in": "r²SCAN", "starting_structure": "a calculated one from the Alexandria database"}, "values": {"sites": {"Ti": {"Vzz_1e21_V_per_m2": -1.88, "asymmetry": 0.25, "isotope": "49Ti", "quadrupole_coupling_size_MHz": 11.2, "highest_NQR_line_MHz": 2.39}, "Nb": {"Vzz_1e21_V_per_m2": -5.2, "asymmetry": 0.55, "Vzz_axis": "along b", "isotope": "93Nb", "quadrupole_coupling_size_MHz": 40.2, "highest_NQR_line_MHz": 6.53}, "Mo": {"Vzz_1e21_V_per_m2": 10.2, "asymmetry": 0.47, "isotope": "95Mo", "quadrupole_coupling_size_MHz": 5.42, "highest_NQR_line_MHz": 1.56}}}, "ground_state": {"method": "r²SCAN", "program": "dft", "energy_above_hull_meV_per_atom": 41, "magnetic_order": "none"}, "notes_on_the_results": {"notes": ["By Löwdin's projections, Nb's d orbitals hold 4.47 electrons, and dxy + dx²−y² − (dxz + dyz)/2 − dz² is +0.03, with z along the axis of Vzz. These counts move charge from anions to cations, so they compare only between sites with like neighbours, and to about 0.03 electron. A positive imbalance makes Vzz more positive, but uneven p orbitals, which aren't counted, often outweigh it.", "At Ti and Mo, a coarser mesh of k-points may change the gradient by up to a quarter, or by 0.04 × 10²¹ V/m² where it is small."]}, "run_times": {"this_property": ["r²SCAN single point with electric field gradients, 2 runs (8 atoms): 8 s (1,400 k-points) and 33 s (2,916 k-points) on 16 vCPUs.", "r²SCAN single point (8 atoms, 648 k-points): 30 s on 4 vCPUs (Intel Xeon).", "Together these used 13 vCPU-minutes."]}}